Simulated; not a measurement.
{"formula": "Mg2CoRuAs2", "space_group": "Ibam", "property": "plasma frequency and Fermi velocity", "method": {"name": "r²SCAN", "program": "The DFT code and BoltzTraP2 26.3.1", "known_error": "In our tests on 28 metals, its plasma frequencies missed the measured ones by 13% in the median and were mostly too high, most of all in the magnets Fe and FeSn, at 1.7 and 2.6 times the measured."}, "notes": ["BoltzTraP2 interpolated the bands from 3333 irreducible k-points. The sums over the Fermi surface are at 300 K, without spin–orbit coupling, averaged over magnetic domains. The plasma frequency is Drude's, unscreened. All electrons are taken to have one mean free path λ, which isn't calculated. Correlations that make electrons heavier are left out.", "These are the figures of the magnetic order that is given, and can change much with that order.", "The remaining notes are on the crystal's structure and ground state.", "r²SCAN puts the magnetic metals Cr, Fe and Co too low in energy beside many of their compounds, so one that has been made can seem unstable, most of all where that element is among its competing phases.", "r²SCAN can give a metal moments that are too large, or that the real one lacks, and can choose the wrong order."], "structure": {"cell": {"a": 5.633, "b": 11.927, "c": 5.769}, "sites": [["Mg", "8j", 0.2485, 0.1568, 0], ["Co", "4a", 0, 0, 0.25], ["Ru", "4b", 0.5, 0, 0.25], ["As", "8j", 0.2369, 0.8835, 0]], "relaxed_in": "r²SCAN", "starting_structure": "a calculated one from the Alexandria database"}, "values": {"plasma_frequency_eV": 2.31, "rms_fermi_velocity_1e5_m_per_s": 2.44, "resistivity_times_mean_free_path_1e-16_ohm_m2": 24.5, "lowest_plasma_frequency_eV": 2.06, "highest_plasma_frequency_eV": 2.49, "resistivity_times_mean_free_path_along_best_axis_1e-16_ohm_m2": 20.2, "resistivity_times_mean_free_path_along_worst_axis_1e-16_ohm_m2": 29.9}, "ground_state": {"method": "r²SCAN", "program": "dft", "energy_above_hull_meV_per_atom": 115, "magnetic_order": "antiferromagnetic"}, "notes_on_the_results": {"notes": ["The plasma frequency is 2.49 eV along c, 2.35 along a and 2.06 along b, with a root mean square of 2.31. On their own k-mesh, these sums have 0.55 states per eV and atom at the Fermi level.", "The resistivity times λ is 20.2 × 10⁻¹⁶ Ω m² along c, 25.4 along a and 29.9 along b, with a harmonic mean of 24.5."]}, "run_times": {"this_property": ["r²SCAN single point with band energies, 18 runs (24 atoms, 288 k-points, spin-polarised): from 97 s (bands at 57 k-points) to 3.5 min (bands at 320 k-points) on 16 vCPUs, summing to 50 min.", "BoltzTraP2, band interpolation and Boltzmann transport, 4 runs (24 atoms, 18 bands): from 4 s (57 irreducible k-points) to 10 s (1,231 irreducible k-points) on 4 vCPUs (AMD EPYC), summing to 24 s.", "BoltzTraP2, band interpolation and Boltzmann transport (24 atoms, 18 bands, 3,333 irreducible k-points): 33 s on 32 vCPUs (Intel Xeon).", "Together these used 14 vCPU-hours."]}}